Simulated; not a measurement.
{"formula": "YInTeSe", "space_group": "R3m", "property": "surface energy and band edges", "of": {"face": "(0 1 -1 11)", "terminations": ["In, with Te at 1.21 Å beneath it as cut", "Se, with Y at 0.61 Å and Te at 1.64 Å beneath it as cut"]}, "method": {"name": "r²SCAN+rVV10 on a slab", "program": "dft"}, "notes": ["The cut isn't flat, but goes round some atoms.", "The cut breaks 12.1 In–Se (3.49 Å), 1.5 In–Te (3.25 Å), 1.5 Y–Se (2.84 Å) and 1.5 Y–Te (3.12 Å) bonds per nm², for the two new faces together.", "The slab's two sides differ, so its energy and stress are their means, and any pair of numbers is in the order of the terminations.", "The slab is bare and stoichiometric. A learned potential (PET-OMat) chose its cut.", "The values leave out spin–orbit coupling.", "The remaining notes are on the crystal's structure and ground state.", "Without spin–orbit coupling, a narrow gap in r²SCAN+rVV10 of a compound of Sb, Te, Hg or Tl can be too wide as well as too narrow."], "caution": "Some of these results are doubtful; see the notes after them.", "values": {"mean_surface_energy_J_per_m2": null, "ionisation_energy_eV": null, "electron_affinity_eV": null}, "structure": {"cell": {"a": 4.239, "c": 23.971}, "sites": [["Y", "3a", 0, 0, 0], ["In", "3a", 0, 0, 0.1639], ["Te", "3a", 0, 0, 0.5862], ["Se", "3a", 0, 0, 0.3932]], "relaxed_in": "r²SCAN+rVV10", "starting_structure": "a calculated one from the Alexandria database", "slab": {"atoms": 40, "thickness_A": 18.7, "surface_cell": {"a": 4.24, "b": 15.8, "gamma": 82.3}}}, "ground_state": {"method": "r²SCAN+rVV10", "program": "dft", "energy_above_hull_meV_per_atom": 79, "magnetic_order": "none"}, "notes_on_the_results": {"notes": ["As cut, the slab seems to have an electric field inside, from a polar cut or from charge that passes between its sides, and it wasn't relaxed. Another termination of this face needn't have one. Such a field tilts a slab's levels, and makes its energy depend on its thickness. So its figures are unreliable, and none is given as a value."], "on_the_method": {"known_error": "None applies, since it gives no value."}}, "run_times": {"this_property": ["The learned potential PET-OMat, first guess at the structure, which DFT may not use (4 atoms): 13 s on 4 vCPUs (AMD EPYC).", "The learned potential PET-OMat, screening and relaxations of candidate slabs, 6 runs (at most 128 atoms): from 33 s (1 face) to 2.5 min (12 faces) on 16 vCPUs, summing to 5.9 min.", "r²SCAN+rVV10 single point, 19 runs: from 20 s (4 atoms, 1,820 k-points) to 11 min (80 atoms, 35 k-points, cell with vacuum) on 16 vCPUs, summing to 48 min.", "r²SCAN+rVV10 single point, 9 runs: from 17 s (4 atoms, 256 k-points) to 52 s (28 atoms, 6 k-points, cell with vacuum) on 4 vCPUs (Intel Xeon), summing to 4.9 min.", "r²SCAN+rVV10 relaxation in a fixed cell, 2 runs (9 k-points, cell with vacuum): 36 s (28 atoms, 5 steps) and 74 s (40 atoms, 6 steps) on 16 vCPUs (Intel Xeon).", "r²SCAN+rVV10 single point with band energies (40 atoms, 16 k-points, bands at 20 k-points, cell with vacuum): 2.5 min on 16 vCPUs (Intel Xeon).", "r²SCAN+rVV10 single point with band energies (4 atoms, 196 k-points, bands at 1 k-point): 9 s on 4 vCPUs (Intel Xeon).", "HSE06 single point with band energies (4 atoms, 196 k-points, bands at 1 k-point): 19 s on 16 vCPUs (Intel Xeon).", "HSE06 single point (28 atoms, 6 k-points, cell with vacuum): 2.4 min on 16 vCPUs (Intel Xeon).", "Together these used 17 vCPU-hours.", "These runs were for 9 cuts of its faces together."]}}